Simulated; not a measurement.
{"formula": "RhSbTe", "space_group": "P2_13", "property": "effective masses", "method": {"name": "r²SCAN without spin–orbit coupling or phonons, as the bare bands' conductivity masses, averaged over each edge's carriers at 300 K", "program": "The DFT code and BoltzTraP2 26.3.1", "known_error": "We have no test on the edges of a gap that may lie between d levels, whose masses depend strongly on the functional."}, "notes": ["The distance to the next band is the least at one k-point, among the states within 0.1 eV of the edge.", "Spin–orbit coupling on its heavy atoms can change the masses markedly.", "Coordinates of k are in the reciprocal axes of the conventional cell."], "caution": "The crystal's structure or ground state is in some doubt; see the notes after the results.", "values": {"electron_mass_mₑ": 1.4, "electron_density_of_states_mass_mₑ": 4.0, "effective_density_of_conduction_states_at_300_K_per_cm3": 2e+20, "conduction_bottom_at": "near k = (0.08, 0.04, 0.02)", "distance_to_the_next_conduction_band_eV": 0.0, "hole_mass_mₑ": 0.3, "hole_density_of_states_mass_mₑ": 1.6, "effective_density_of_valence_states_at_300_K_per_cm3": 5.1e+19, "valence_top_at": "near k = (0.33, 0, 0.31)", "distance_to_the_next_valence_band_eV": 0.42}, "structure": {"cell": {"a": 6.448}, "sites": [["Rh", "4a", 0.0021, 0.0021, 0.0021], ["Sb", "4a", 0.6266, 0.6266, 0.6266], ["Te", "4a", 0.3738, 0.3738, 0.3738]], "relaxed_in": "r²SCAN", "starting_structure": "a calculated one from the Materials Project"}, "ground_state": {"method": "r²SCAN", "program": "dft", "energy_above_hull_meV_per_atom": 0, "magnetic_order": "none"}, "notes_on_the_results": {"notes": ["The remaining notes are on the crystal's structure and ground state.", "Without spin–orbit coupling, a narrow gap in r²SCAN of a compound of Sb, Te, Hg or Tl can be too wide as well as too narrow."]}, "run_times": {"this_property": ["r²SCAN single point with band energies, 2 runs (12 atoms, 5×5×5 k-mesh): 13 s (bands at 2 k-points) and 20 s (bands at 22 k-points) on 4 vCPUs (AMD EPYC).", "r²SCAN single point with band energies, 5 runs (12 atoms, 5×5×5 k-mesh): from 23 s (bands at 127 k-points) to 39 s (bands at 320 k-points) on 16 vCPUs (AMD EPYC), summing to 2.5 min.", "BoltzTraP2, band interpolation and Boltzmann transport (12 atoms, 6 bands, 618 irreducible k-points): 23 s on 4 vCPUs (AMD EPYC).", "Together these used 45 vCPU-minutes."]}}